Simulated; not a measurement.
{"formula": "CuGaO2", "space_group": "R-3m", "property": "vacancy", "of": {"defect": "Cu vacancy", "charge": 0}, "method": {"name": "r²SCAN supercell, relaxed in a fixed cell", "program": "dft", "known_error": "In 25 pure metals the vacancy's energy was 0.3 eV from the measured one on average and up to 1.1 eV off, and five vacancies other than O's in compounds with a gap were 0.2 to 1.1 eV too low; no alloy or metallic compound was checked, and of magnetic compounds only two oxides, whose O vacancies were 0.3 and 0.9 eV too high."}, "notes": ["It is in a supercell of 100 atoms that repeats every 10.3 Å.", "In the compound the chemical potential of Cu is at most its element's, and wherever it is lower, the vacancy costs less by as much.", "This functional tends to spread holes that may really be localised, with a distortion and a deep level, and no starting structure was made to localise one.", "Only the neutral defect was calculated, though in a crystal with a gap a charged one may cost less.", "The remaining notes are on the crystal's structure and ground state.", "r²SCAN puts Cu's and Ag's filled d levels too high, so such a compound's gap is typically 0.8 to 1.5 eV too narrow, and can close."], "caution": "Some of these results are doubtful; see the notes after them.", "values": {"formation_energy_with_its_atom_put_in_its_element_eV": 0.98, "the_same_with_no_atom_moved_eV": 1.38, "element_as": "fcc Cu (space group Fm-3m)", "change_of_net_moment_muB": null}, "structure": {"cell": {"a": 2.966, "c": 17.148}, "sites": [["Cu", "3a", 0, 0, 0], ["Ga", "3b", 0, 0, 0.5], ["O", "6c", 0, 0, 0.1079]], "relaxed_in": "r²SCAN", "starting_structure": "a calculated one from the Materials Project"}, "ground_state": {"method": "r²SCAN", "program": "dft", "energy_above_hull_meV_per_atom": 0, "magnetic_order": "none"}, "notes_on_the_results": {"notes": ["Relaxing moves the nearest atoms: 2 O by 0.03 Å outwards on average.", "It has no moment in this cell, where both spins share an odd number of electrons equally, though a lone vacancy would have at least one unpaired. The crystal's gap in r²SCAN is 1.30 eV, and the vacancy leaves 1.0 holes in the valence band or near it. Electrons or holes crowd the band of so small a cell, and an estimate of that, 0.06 eV, has been taken off the energy.", "A learned potential (PET-OMat) gave DFT its first guess, and found no other low minimum by pushing the atoms around this vacancy."]}, "run_times": {"this_property": ["The learned potential PET-OMat, relaxations of a supercell with a vacancy (99 atoms, 1 defect position): 64 s on 16 vCPUs (Intel Xeon).", "r²SCAN relaxation in a fixed cell, 2 runs (2×2×2 k-mesh, 4 steps): 2.0 min (99 atoms) and 2.6 min (100 atoms) on 16 vCPUs (AMD EPYC).", "r²SCAN single point, 4 runs (99 atoms): from 40 s (2×2×2 k-mesh) to 4.1 min (2×2×2 k-mesh, spin-polarised) on 16 vCPUs (AMD EPYC), summing to 8.1 min.", "r²SCAN single point, 2 runs (4 atoms): 1 s (200 k-points) and 2 s (675 k-points) on 4 vCPUs (AMD EPYC).", "Together these used 3.7 vCPU-hours.", "Its runs, timed or not, include those on the perfect crystal, but not any shared ones behind its element's energy."]}}